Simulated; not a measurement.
{"formula": "CsK2SrCl5", "space_group": "Immm", "property": "refractive index and optical absorption", "method": {"name": "r²SCAN+rVV10 by independent particles, moved to HSE06's gap, without excitons, local fields, phonons or spin–orbit coupling", "program": "dft", "known_error": "In our tests on 54 crystals with direct gaps over 1.2 eV, it missed the refractive index measured below the gap by 3% on average, while Abbe numbers were about a quarter too high, and absorption near the edge was often only half the measured."}, "notes": ["The onsets rest on HSE06's gap, which is too narrow in such halides, and leave out excitons, which lower a real edge and so take back part of that error. In our tests on five, that gap lay from 1.5 eV under the measured edge of absorption to 0.3 above it.", "The remaining notes are on the crystal's structure and ground state.", "The gap of a halide in r²SCAN+rVV10 is typically 25 to 35% too narrow, by our tests."], "structure": {"cell": {"a": 5.435, "b": 7.639, "c": 15.17}, "sites": [["Cs", "2a", 0, 0, 0], ["K", "4j", 0.5, 0, 0.2931], ["Sr", "2c", 0.5, 0.5, 0], ["Cl", "2d", 0.5, 0, 0.5], ["Cl", "8l", 0, 0.2504, 0.3622]], "relaxed_in": "r²SCAN+rVV10", "starting_structure": "a calculated one from the Alexandria database"}, "values": {"refractive_index_at_long_wavelengths": 1.56, "electronic_permittivity": 2.44, "refractive_index_at_589_nm": 1.58, "refractive_index_at_589_nm_by_polarisation": {"along a": 1.58, "along b": 1.57, "along c": 1.58}, "birefringence_at_long_wavelengths": 0.011, "birefringence_at_589_nm": 0.012, "abbe_number": 47, "onset_of_direct_absorption_at_1_per_μm_eV": 6.16, "onset_above_band_gap_eV": 0.26, "onset_of_direct_absorption_at_10_per_μm_eV": 7.19, "direct_absorption_at_589_nm_per_μm": 0, "efficiency_of_an_ideal_solar_cell_0.5_μm_thick_by_direct_absorption_percent": 0.0}, "ground_state": {"method": "r²SCAN+rVV10", "program": "dft", "energy_above_hull_meV_per_atom": 74, "magnetic_order": "none"}, "notes_on_the_results": {"notes": ["Every transition is moved up by 0.76 eV, which makes the least direct gap 5.94 eV, as in HSE06. The band gap in HSE06 is 5.90 eV, and without phonons nothing is absorbed between the two.", "The transition across r²SCAN+rVV10's least direct gap, at Γ, is allowed: its Kane energy 2|p|²/m is 1.06 eV, as a mean over polarisations (0.00 along a, 3.2 along b and 0.00 along c). That is summed over the 2 transitions within about 0.03 eV of the lowest.", "Some polarisation reaches 1 per μm at 5.97 eV, and at 6.44 eV all of them do, a spread of 0.47 eV. By axis, it is first reached at 6.44 eV along a, 5.97 eV along b and 6.32 eV along c.", "Up to 13 eV, the mean ε₂, smoothed by 0.1 eV, has peaks of 2.7 at 8.2 eV and 3.8 at 11.1 eV."]}, "run_times": {"this_property": ["HSE06 single point with band energies (9 atoms, 16 k-points, bands at 3 k-points): 15 s on 16 vCPUs (Intel Xeon).", "r²SCAN+rVV10 single point with independent-particle optics (9 atoms, 48 k-points, 95 bands, k·p interpolation between the k-points): 74 s on 4 vCPUs (Intel Xeon).", "r²SCAN+rVV10 single point with independent-particle optics (9 atoms, 48 k-points, 1 k-point for the optics, 35 empty bands): 38 s on 4 vCPUs (Intel Xeon).", "Together these used 11 vCPU-minutes."]}}